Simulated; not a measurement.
{"formula": "SrFeF6", "space_group": "R-3m", "property": "relaxed structure and formation energy", "method": {"name": "r²SCAN+U (U = 2.5 eV on Fe)", "program": "dft", "known_error": "On oxides and halides with a U in our tests, it missed measured formation enthalpies by 0.03 eV per atom and volumes by 1% on average. Its competing phases and elements may have used one too. Put on one zero, their energies agreed within 0.13 meV per atom in nine of ten, but about one magnetic run in fifty ended in another state."}, "notes": ["The hull is built from a list of measured and predicted phases of these elements, in the same method. Most of those were relaxed by a learned potential and then loosely by DFT, which in a few left the potential's cell as it was.", "The energies of the metals with a U, and of O₂, F₂ and Cl₂, each have a shift that is fitted to measured formation enthalpies.", "In our tests on fluorides of Cr and Co, the method favoured the metal's higher valence by about 0.2 eV per metal atom, which bears on the energy above the hull.", "The states at the Fermi level are averaged over about 0.1 eV.", "The formation energy is relative to fcc Sr (ferromagnetic in r²SCAN, unlike the real metal; the moments lower that metal by about 8 meV per Sr atom), Fe's fitted energy and F₂'s fitted energy.", "r²SCAN+U can choose the wrong magnetic order, or give one to a crystal that really has none."], "caution": "Some of these results are doubtful; see the notes after them.", "values": {"formation_energy_eV_per_atom": -2.938, "energy_above_hull_meV_per_atom": 11, "band_gap_eV": 0.0, "states_at_fermi_level_per_eV_per_atom": 0.32, "unenhanced_sommerfeld_coefficient_mJ_per_K2_per_mol_of_atoms": 0.76, "density_g_per_cm3": 4.26, "volume_Å3_per_atom": 12.54, "magnetic_order": "ferromagnetic", "kind_of_order_is_decided_in_this_method": false, "net_moment_μB_per_formula_unit": 4.0, "dimensions_of_bonding": 3, "is_polar": false, "nearest_neighbours_Å": {"Fe–F": 1.85, "Sr–F": 2.68}, "neighbours": {"Sr": "12 F at 2.68 Å", "Fe": "6 F at 1.85 Å [FeF₆ octahedron, angles 86 to 94°]", "F": "1 Fe at 1.85 Å and 2 Sr at 2.68 Å"}, "shortest_distances_of_other_pairs_Å": {"Sr–Fe": 3.38}, "lowest_mixture_of_other_formulas": [{"formula": "SrFe2F10", "space_group": "Fmm2", "share_of_atoms": 0.812, "formation_energy_eV_per_atom": -2.627, "structure_is_by_analogy": true}, {"formula": "SrF2", "space_group": "Fm-3m", "share_of_atoms": 0.188, "formation_energy_eV_per_atom": -4.254, "structure_is_from": "the Materials Project"}], "energy_above_that_mixture_meV_per_atom": -5}, "structure": {"cell": {"a": 7.169, "c": 6.764}, "sites": [["Sr", "3a", 0, 0, 0], ["Fe", "3b", 0, 0, 0.5], ["F", "18h", 0.1176, 0.8824, 0.6674]], "relaxed_in": "r²SCAN+U (U = 2.5 eV on Fe)", "before_relaxation": {"source": "a calculated one, made by putting other elements into a structure from the Materials Project or the Crystallography Open Database and relaxing it with the learned potential PET-OMat", "space_group": "R-3m", "cell": {"a": 7.31, "c": 6.904}, "sites": [["Sr", "3a", 0, 0, 0], ["Fe", "3b", 0, 0, 0.5], ["F", "18h", 0.1168, 0.8832, 0.6653]]}}, "notes_on_the_results": {"notes": ["A learned potential took the relaxation's first steps, and DFT finished it. Its relaxation looked for no distortion of lower symmetry, except any that an order of spins or orbitals brings. A separate calculation of its harmonic phonons, in the same method, gave an imaginary mode. That may mean that the crystal would distort at 0 K, but in a metal or a magnet it can also be only an error of that calculation. These values are for the structure as given.", "Through its 12 F, Sr shares faces with 2 Fe, edges with 6 Sr, and corners with 6 Fe. Through its 6 F, Fe shares faces with 2 Sr, and corners with 6 Sr.", "The crystal lies 11 meV per atom above another structure of this formula, one built by analogy in space group P-1. That structure has a formation energy of −2.949 eV per atom and 12.8 Å³ per atom, and is listed with 8 atoms in its primitive cell. On its own mesh of k-points, that structure's gap is 0.5 eV in r²SCAN+U (a full calculation may find another magnetic order, and a gap that differs by about 1 eV).", "The relaxed crystal is itself among the listed phases, one built by analogy with a form of SrNiF₆.", "The magnetic order is undecided, since the lowest states are too close to rank with confidence.", "The Fe ions lie on a symmetry axis and, by a rough count from the net moment, may have their d level partly filled. Uniform strains that split it led to no clearly lower state, but no run started from a Jahn–Teller distortion that alternates from ion to ion. So r²SCAN+U could have missed a gap that needs such a distortion, or an order of the orbitals or charges.", "Occupations of the d shells' natural orbitals, out of 1 for each spin, with U = 2.5 eV on Fe: Fe, majority 0.99 × 3, 0.85 × 2 and minority 0.28 × 2, 0.13 × 2, 0.12.", "The electrons with a U may settle in several states, and this is the lowest that a search found in this cell.", "The crystal comes out as a metal with its U, which suits insulators: a U favours moments, and an order of charges or orbitals that would open a gap can be missed."]}, "run_times": {"relaxation_and_ground_state": ["r²SCAN+U single point, 22 runs (spin-polarised): from 6 s (8 atoms, 100 k-points) to 14 s (16 atoms, 175 k-points, light settings) on 4 vCPUs (AMD EPYC), summing to 3.5 min.", "r²SCAN+U single point, 3 runs (spin-polarised): from 9 s (8 atoms, 1,024 k-points) to 15 s (32 atoms, 80 k-points, light settings) on 16 vCPUs (AMD EPYC), summing to 37 s.", "r²SCAN+U search for the lowest filling of the orbitals, 3 runs (8 atoms, spin-polarised, light settings): from 4 s (3×3×3 k-mesh) to 50 s (28 k-points) on 4 vCPUs (AMD EPYC), summing to 78 s.", "r²SCAN+U relaxation (8 atoms, 325 k-points, spin-polarised, 6 steps): 9 s on 16 vCPUs (AMD EPYC).", "r²SCAN+U relaxation (8 atoms, 100 k-points, spin-polarised, 7 steps): 13 s on 4 vCPUs (AMD EPYC).", "r²SCAN+U single point (8 atoms, 7×7×7 k-mesh, light settings): 5 s on 4 vCPUs (AMD EPYC).", "r²SCAN+U single point, 3 runs (spin-polarised, light settings): from 14 s (16 atoms, 216 k-points) to 43 s (16 atoms, 250 k-points) on 16 vCPUs (AMD EPYC), summing to 71 s.", "r²SCAN+U single point with band energies, 2 runs (8 atoms, 1,024 k-points, spin-polarised): 8 s (bands at 8 k-points) and 18 s (bands at 248 k-points) on 16 vCPUs (AMD EPYC).", "Together these used 59 vCPU-minutes."]}}